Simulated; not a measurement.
{"material": "amorphous C₃₅N₃₁Si₂₇O₇ at 2.504 g/cm³", "family": "covalent amorphous films", "design": {"base": "C", "second": "N", "second_percent": 31, "third": "Si", "third_percent": 27, "fourth": "O", "fourth_percent": 7, "packing": 81}, "nominal_atomic_percent": {"C": 35.0, "N": 31.0, "O": 7.0, "Si": 27.0}, "method": "One cell of this glass, which learned potentials quenched from the melt and DFT then relaxed. One cell's values scatter about the glass's. Springs hindered gas molecules from forming while it was hot, and O from bonding to C or H. The density is an input. So fast a quench leaves far more dangling bonds than a real film has, and the composition may really crystallise or unmix. VASP then calculated the cells in r²SCAN+rVV10 at one k-point, without spin. A cell counts as relaxed if no force is over 0.15 eV/Å. A learned potential proposes how the ions follow a strain or a field, and directions in which it slides are pinned. That can leave one cell's modulus a fifth too high. The moduli are Voigt's averages, an upper bound. Neighbours are counted within 0.4 Å of the sum of their covalent radii but not across four-membered rings, and their means are over the atoms other than hydrogen. The mean bond length averages each kind of bond's median, and leaves out bonds to hydrogen. The formation energy is from the elements' crystals and molecules, whose runs had their own cutoff and k-meshes, with no correction. The electrons' responses are plain r²SCAN's. The spectrum is of independent electrons on a finer mesh, with the empty bands raised by HSE06's shift. The index is at 633 nm, from ε∞ in a finite field, with that spectrum's dispersion. A defect's absorption can pull a cell's index below √ε∞.", "check_against_measurements": {"summary": "Against measurements on deposited films, at their measured densities, this method's mean error, and its root-mean-square error in a change, were: Young's modulus 15% high and 31% (9 cases, and 4 with no value); index 31% high and 76% (10 cases, and 7 with no value); dielectric constant κ 4% low and 23% (13 cases, and 1 with no value). Over amorphous materials of all sorts, they were 1% high and 2% for 50 bond lengths, and 1% high and 13% for 53 coordination numbers. The index did no better than predicting no change. No formation energy or thermal conductivity was compared.", "properties": {"Young's modulus": {"bar": "missed, with an error in a change of 31%, against a bar of 22% and 143% for predicting no change", "least_change_taken_as_resolved": "37%"}, "dielectric constant κ": {"bar": "missed, with an error in a change of 23%, against a bar of 15% and 40% for predicting no change", "least_change_taken_as_resolved": "27%"}, "mean bond length": {"bar": "missed, with an error in a change of 2.7% among films, against a bar of 2% and 22% for predicting no change", "least_change_taken_as_resolved": "4%"}, "mean coordination number": {"bar": "missed, with an error in a change of 13% (15% among films), against a bar of 10% and 69% for predicting no change", "least_change_taken_as_resolved": "17%"}}, "failed": {"refractive index": "an error in a change of 76%, against a bar of 3.5% and 18% for predicting no change"}}, "atoms_in_the_cell": {"C": 36, "N": 32, "O": 7, "Si": 28}, "density_g_per_cm3": 2.504, "youngs_modulus_gpa": 203.489, "mean_coordination": 3.165, "mean_bond_length_angstrom": 1.652, "formation_energy_ev_per_atom": -0.491, "pressure_gpa": -2.648, "bulk_modulus_gpa": 129.159, "shear_modulus_gpa": 82.223, "hse06_gap_between_levels_at_gamma_ev": 0.656, "failures": ["It gave no response to a field. Its gap in r²SCAN is under 0.25 eV, which is too narrow for a finite field."], "structure_from_the_learned_potential": {"cubic_cell_side_angstrom": 10.566, "positions_angstrom": {"C": [[8.056, 5.025, 7.004], [6.695, 8.771, 1.771], [6.762, 4.309, 1.202], [9.336, 5.523, 5.183], [8.698, 7.269, 1.467], [9.652, 6.66, 0.453], [6.516, 8.394, 3.113], [2.681, 0.344, 8.116], [0.845, 7.812, 9.474], [10.463, 7.868, 0.034], [3.106, 7.842, 4.528], [0.896, 9.949, 0.063], [7.756, 8.339, 0.975], [9.367, 5.523, 6.57], [3.928, 8.35, 6.831], [9.662, 7.774, 2.512], [3.281, 1.053, 9.176], [7.584, 4.479, 8.136], [6.781, 5.676, 1.195], [9.545, 6.801, 3.48], [1.444, 9.051, 9.421], [9.712, 5.325, 0.037], [10.074, 10.231, 10.116], [10.271, 6.296, 4.511], [7.791, 6.256, 2.07], [0.714, 8.755, 1.099], [8.07, 8.821, 10.262], [4.1, 7.954, 5.462], [6.211, 8.005, 4.237], [8.336, 6.035, 3.31], [0.018, 8.773, 2.423], [5.532, 7.356, 5.346], [9.452, 9.026, 10.182], [2.871, 8.703, 7.502], [1.083, 3.685, 2.404], [2.218, 9.528, 8.323]], "N": [[1.732, 8.117, 4.911], [4.712, 4.854, 10.017], [10.53, 3.555, 2.1], [6.835, 9.221, 7.524], [8.184, 5.312, 4.461], [5.986, 7.276, 8.921], [7.768, 3.624, 1.991], [5.585, 1.956, 10.506], [5.424, 5.849, 5.19], [3.351, 6.876, 3.471], [2.905, 0.793, 6.858], [4.182, 1.638, 5.037], [7.034, 3.869, 8.992], [4.471, 7.558, 0.718], [1.264, 3.521, 7.198], [2.401, 5.525, 8.542], [2.733, 5.428, 1.159], [5.761, 1.987, 2.788], [2.144, 8.524, 1.572], [4.111, 3.595, 7.037], [2.502, 5.534, 5.685], [3.363, 2.448, 1.419], [5.628, 1.176, 7.628], [2.119, 10.529, 3.705], [0.033, 6.151, 7.008], [1.593, 0.451, 0.786], [5.504, 9.874, 9.884], [3.884, 4.092, 3.554], [10.45, 4.986, 9.434], [6.465, 3.325, 4.698], [4.242, 10.459, 1.646], [1.945, 3.339, 10.023]], "O": [[8.522, 1.589, 3.651], [7.843, 0.538, 5.892], [8.102, 0.875, 8.532], [10.15, 10.159, 4.785], [9.049, 2.383, 0.109], [10.487, 2.051, 8.722], [10.008, 1.999, 5.795]], "Si": [[3.821, 5.537, 4.513], [6.691, 8.87, 9.183], [1.113, 6.588, 5.564], [9.132, 0.864, 4.989], [0.985, 2.418, 5.954], [5.054, 0.866, 9.255], [0.692, 3.473, 8.85], [2.631, 0.934, 5.066], [4.94, 2.788, 4.075], [7.285, 2.602, 3.282], [2.923, 3.965, 2.146], [9.144, 3.732, 1.007], [7.11, 0.342, 7.313], [2.586, 10.187, 1.995], [0.82, 9.363, 3.999], [5.14, 9.209, 0.865], [2.738, 4.515, 7.095], [5.485, 6.415, 10.395], [9.338, 1.229, 9.532], [5.897, 3.623, 10.294], [2.461, 1.784, 0.032], [6.823, 4.832, 5.419], [4.302, 1.973, 6.786], [5.707, 7.909, 7.251], [0.793, 6.226, 8.578], [2.971, 4.801, 10.037], [3.135, 7.071, 1.727], [4.845, 1.534, 1.476]]}}, "structure_relaxed_by_dft": {"cubic_cell_side_angstrom": 10.566, "positions_angstrom": {"C": [[8.049, 5.059, 6.984], [6.712, 8.756, 1.776], [6.737, 4.294, 1.193], [9.425, 5.384, 5.161], [8.727, 7.263, 1.471], [9.674, 6.669, 0.452], [6.51, 8.357, 3.102], [2.661, 0.335, 8.107], [0.866, 7.821, 9.471], [10.462, 7.876, 0.03], [3.097, 7.852, 4.527], [0.898, 9.941, 0.053], [7.777, 8.318, 0.971], [9.41, 5.464, 6.532], [3.943, 8.355, 6.824], [9.665, 7.769, 2.541], [3.278, 1.133, 9.107], [7.571, 4.459, 8.084], [6.802, 5.663, 1.179], [9.564, 6.764, 3.499], [1.465, 9.053, 9.436], [9.718, 5.345, 0.028], [10.061, 10.24, 10.138], [10.324, 6.231, 4.488], [7.832, 6.215, 2.053], [0.704, 8.763, 1.096], [8.074, 8.79, 10.254], [4.098, 7.955, 5.457], [6.204, 8.027, 4.248], [8.389, 5.955, 3.281], [0.001, 8.782, 2.441], [5.533, 7.363, 5.339], [9.454, 9.025, 10.188], [2.89, 8.736, 7.49], [1.05, 3.664, 2.452], [2.217, 9.535, 8.32]], "N": [[1.735, 8.148, 4.923], [4.699, 4.856, 10.032], [10.518, 3.518, 2.092], [6.839, 9.219, 7.528], [8.252, 5.163, 4.404], [5.985, 7.268, 8.931], [7.735, 3.596, 1.98], [5.56, 1.951, 10.505], [5.448, 5.856, 5.158], [3.334, 6.883, 3.473], [2.855, 0.78, 6.85], [4.152, 1.668, 5.08], [7.007, 3.833, 8.932], [4.46, 7.549, 0.74], [1.277, 3.565, 7.215], [2.415, 5.554, 8.561], [2.711, 5.42, 1.177], [5.742, 1.988, 2.806], [2.112, 8.524, 1.584], [4.12, 3.629, 7.035], [2.524, 5.559, 5.703], [3.34, 2.445, 1.431], [5.622, 1.152, 7.631], [2.095, 10.562, 3.692], [0.044, 6.192, 6.999], [1.612, 0.454, 0.758], [5.478, 9.854, 9.886], [3.863, 4.096, 3.572], [10.444, 4.987, 9.409], [6.445, 3.319, 4.717], [4.243, 10.451, 1.657], [1.938, 3.36, 10.035]], "O": [[8.531, 1.618, 3.667], [7.839, 0.546, 5.899], [8.11, 0.875, 8.533], [10.15, 10.182, 4.808], [9.053, 2.431, 0.065], [10.522, 2.033, 8.714], [9.998, 2.009, 5.826]], "Si": [[3.838, 5.555, 4.518], [6.695, 8.871, 9.193], [1.122, 6.603, 5.576], [9.126, 0.883, 5.004], [0.958, 2.497, 5.958], [5.036, 0.849, 9.258], [0.686, 3.483, 8.856], [2.624, 0.949, 5.071], [4.927, 2.788, 4.103], [7.269, 2.612, 3.304], [2.929, 3.963, 2.154], [9.103, 3.765, 0.99], [7.11, 0.339, 7.322], [2.582, 10.206, 1.993], [0.814, 9.386, 4.013], [5.154, 9.198, 0.884], [2.757, 4.553, 7.118], [5.492, 6.417, 10.405], [9.351, 1.233, 9.527], [5.895, 3.621, 10.268], [2.458, 1.798, 0.012], [6.853, 4.836, 5.403], [4.275, 1.986, 6.861], [5.73, 7.893, 7.257], [0.794, 6.237, 8.557], [2.965, 4.817, 10.047], [3.117, 7.072, 1.734], [4.84, 1.533, 1.483]]}}, "run_times": ["melt and quenches on learned NEPs in LAMMPS, and an anneal on PET-MAD-S 1.6, 6 runs (97 to 103 atoms): 3,163 to 6,055 s each on 4 vCPUs (AMD EPYC, Intel Xeon).", "r²SCAN+rVV10 relaxation in VASP, 5 runs (97 to 103 atoms): 428 to 980 s each on 16 vCPUs (AMD EPYC).", "r²SCAN response to a field in VASP, with no result, 2 runs: 51 to 77 s each on 16 vCPUs (AMD EPYC).", "r²SCAN+rVV10 elastic constants in VASP, 5 runs (97 to 103 atoms): 735 to 1,032 s each on 16 vCPUs (AMD EPYC, Intel Xeon).", "HSE06 levels in VASP, 3 runs (97 to 103 atoms): 98 to 546 s each on 16 vCPUs (AMD EPYC).", "r²SCAN optical spectrum in VASP, 3 runs (97 to 103 atoms): 411 to 654 s each on 16 vCPUs (AMD EPYC, Intel Xeon).", "r²SCAN response to a field in VASP (103 atoms): 2,640 s on 16 vCPUs (AMD EPYC).", "r²SCAN response to a field in VASP (again, by damped steps, as the Born charges had missed their sum rule) (103 atoms): 5,207 s on 16 vCPUs (Intel Xeon).", "r²SCAN+rVV10 force constants in VASP (103 atoms): 684 s on 16 vCPUs (AMD EPYC)."]}